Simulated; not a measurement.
{"material": "amorphous Ge₀.₇Si₀.₃O₂ on monolayer WSe₂", "family": "amorphous insulators on monolayer channels", "design": {"channel": "WSe2", "host": "Ge", "guest": "Si", "share": 0.3, "nitrogen": 0}, "what": "one periodic stack of amorphous Ge₀.₇Si₀.₃O₂ and monolayer WSe₂, with two interfaces", "formula": "W12Ge32H8O96Se24Si14", "method": "A stack is periodic, with one perfect trigonal prismatic sheet of 12 formula units between the two faces of a film of the insulator. The film was melted and quenched alone by the learned potential PET-MAD, with every mass set to 25 u, and four hydrogens on each face, which extra anions balance (two H₂O in an oxide). Restraints kept it within 21 Å, the anions apart, and each hydrogen on an anion near its face. That potential, with D3's dispersion, laid the sheet on the film and set the stack's height. Then r²SCAN+rVV10 relaxed its atoms for up to about eight steps at Γ, and r²SCAN at one other k-point lined up the sheet and the film's middle by the potentials at their atoms. The insulator's edges are medians over 6 cells of the glass alone, which PET-MAD quenched and r²SCAN relaxed. They are from PBE0 with 1/ε∞ of exact exchange, in one snapshot of PET-MAD's zero-point and 300 K vibrations. The sheet is cut from the 2H crystal, as r²SCAN+rVV10 relaxes that. Its edges are the free sheet's in HSE06, each moved as spin–orbit coupling moves r²SCAN's. The code is our DFT code, but for the crystal, the spin–orbit shifts and the glass's ε∞, which are VASP's.", "check_against_measurements": {"summary": "This method failed its check, against 20 barriers for holes by photoemission on MoS₂ and WS₂ of one or more layers. A change of insulator was 1.31 eV off (root mean square), where 0.5 was allowed and predicting no change gives 1.28. The values were 1.0 eV off, and the worst, one each of TiO₂ and ZnO, 2.5 eV. Three changes of channel on silica were 0.95 eV off, against 0.57. Six conduction edges by internal photoemission were from 0.4 eV too low to 1.4 eV too high. These figures are from before hydrogen was tethered to the anions in the melt. The channel's gap, which the barrier for electrons subtracts, is unchecked, as are the density, the permittivity and the bonds.", "properties": {}}, "caveats": ["The barriers rest on the dipoles of the film's faces, which the potential and the assumed amount of hydrogen set, and the standard errors leave that out. The potential feels no long-range field, and nothing keeps a film unpolarised. So a stack's barriers are for the film's middle, between faces whose own can differ by 2 eV. An insulator that is grown on a sheet may meet it quite differently, and its screening of the sheet's gap isn't included.", "A stack has a gap if r²SCAN gives it over 0.3 eV at its one k-point. The others are averaged in, and the mean is unsound if they are the majority.", "By our own rule, a cell is partly crystallised if its cations' strongest Bragg peak is over half a perfect crystal's. Glassy ones have 0.15 to 0.4 of it, and some lie between.", "The hybrid's gaps of these glasses can miss those of real films by about 2 eV either way. Silica's is 9.9 eV against a measured 8.9 (Afanas'ev and Stesmans, 2000).", "The quick quench leaves defects in some films, such as molecules of water, or silicon with under four anions."], "this_stack": {"electron_barrier_ev": -0.301, "hole_barrier_ev": 5.982, "r2scan_gap_at_one_k_point_ev": 0.882}, "mean_of_all_stacks": {"electron_barrier_ev": 0.684, "hole_barrier_ev": 4.999, "percent_with_a_gap": 81.25}, "partly_crystallised": false, "strongest_bragg_peak_of_the_cations": 0.176, "closest_pair_across_without_hydrogen": {"atoms": "Se–O", "angstrom": 2.94}, "hydrogens_on_no_anion": 0, "oxygens_with_two_or_more_hydrogens": 0, "silicons_with_under_four_anions": 0, "quench_ps": 13.8, "structure_from_learned_potential": {"lattice_angstrom": [[11.424, 0.0, 0.0], [-5.712, 9.894, 0.0], [0.0, 0.0, 28.439]], "sites_fractional": [["W", 0.162, 0.6785, 0.0523], ["Se", 0.829, 0.3449, 0.9943], ["Se", 0.8284, 0.346, 0.111], ["W", 0.3284, 0.011, 0.053], ["Se", 0.9952, 0.6787, 0.9935], ["Se", 0.9951, 0.6792, 0.11], ["W", 0.1631, 0.1781, 0.0525], ["Se", 0.8278, 0.8441, 0.9945], ["Se", 0.829, 0.845, 0.1112], ["W", 0.3282, 0.5113, 0.0527], ["Se", 0.9944, 0.1785, 0.9952], ["Se", 0.995, 0.1785, 0.1098], ["W", 0.4949, 0.8446, 0.0527], ["Se", 0.1621, 0.5113, 0.994], ["Se", 0.1618, 0.5126, 0.1112], ["W", 0.4949, 0.3451, 0.0528], ["Se", 0.163, 0.0113, 0.9942], ["Se", 0.1613, 0.0114, 0.1112], ["W", 0.6614, 0.6783, 0.053], ["Se", 0.3284, 0.3445, 0.994], ["Se", 0.3281, 0.3448, 0.1112], ["W", 0.8265, 0.0098, 0.0527], ["Se", 0.495, 0.6777, 0.9943], ["Se", 0.4945, 0.6781, 0.1114], ["W", 0.6621, 0.1782, 0.0527], ["Se", 0.3291, 0.8455, 0.994], ["Se", 0.3281, 0.8442, 0.1112], ["W", 0.8288, 0.5119, 0.0522], ["Se", 0.4947, 0.178, 0.9947], ["Se", 0.4956, 0.1785, 0.1112], ["W", 0.9955, 0.8455, 0.0522], ["Se", 0.6612, 0.5119, 0.9945], ["Se", 0.6625, 0.5117, 0.1111], ["W", 0.9952, 0.3467, 0.0528], ["Se", 0.6615, 0.0112, 0.994], ["Se", 0.6615, 0.0115, 0.1112], ["Ge", 0.2034, 0.4605, 0.8212], ["O", 0.0447, 0.4237, 0.8448], ["O", 0.3052, 0.6376, 0.8249], ["Ge", 0.8467, 0.1209, 0.4066], ["O", 0.9168, 0.5, 0.3073], ["O", 0.561, 0.2766, 0.5478], ["Ge", 0.6094, 0.2559, 0.7251], ["O", 0.7887, 0.8163, 0.6362], ["O", 0.5503, 0.8505, 0.5031], ["O", 0.3336, 0.353, 0.5001], ["Ge", 0.9951, 0.9592, 0.375], ["Ge", 0.4606, 0.8798, 0.5988], ["Si", 0.0546, 0.3955, 0.7292], ["Ge", 0.6375, 0.0366, 0.8], ["O", 0.6627, 0.7978, 0.8929], ["Si", 0.3226, 0.2156, 0.722], ["O", 0.5366, 0.5393, 0.358], ["O", 0.8238, 0.4689, 0.589], ["O", 0.6801, 0.041, 0.674], ["O", 0.1663, 0.311, 0.6014], ["O", 0.7946, 0.82, 0.8074], ["Ge", 0.7038, 0.9036, 0.6508], ["O", 0.0429, 0.8909, 0.6597], ["Ge", 0.111, 0.0427, 0.8578], ["O", 0.7276, 0.0759, 0.4569], ["Ge", 0.9628, 0.4953, 0.8124], ["O", 0.3369, 0.1615, 0.4277], ["O", 0.9971, 0.1357, 0.2208], ["Si", 0.029, 0.5757, 0.3493], ["O", 0.6103, 0.8725, 0.5977], ["O", 0.8643, 0.9953, 0.3784], ["O", 0.787, 0.0449, 0.7846], ["O", 0.9764, 0.5948, 0.3998], ["O", 0.7598, 0.07, 0.2715], ["Ge", 0.2909, 0.1299, 0.3679], ["Si", 0.1199, 0.8051, 0.8031], ["O", 0.5994, 0.7891, 0.6951], ["O", 0.7242, 0.168, 0.54], ["O", 0.3822, 0.6463, 0.376], ["O", 0.4997, 0.048, 0.5912], ["O", 0.7614, 0.6398, 0.4041], ["O", 0.9444, 0.3827, 0.5132], ["Ge", 0.5089, 0.8106, 0.383], ["O", 0.1561, 0.8778, 0.2573], ["O", 0.7647, 0.6179, 0.8773], ["Ge", 0.6229, 0.7638, 0.4762], ["O", 0.3368, 0.7949, 0.555], ["O", 0.2883, 0.1654, 0.8439], ["O", 0.2625, 0.976, 0.3454], ["O", 0.5096, 0.8705, 0.7933], ["O", 0.9317, 0.7645, 0.5785], ["O", 0.5298, 0.3981, 0.8368], ["O", 0.1412, 0.5051, 0.2641], ["Ge", 0.656, 0.4296, 0.5752], ["O", 0.4041, 0.2543, 0.33], ["Ge", 0.689, 0.4506, 0.859], ["O", 0.1028, 0.4871, 0.3564], ["O", 0.0095, 0.8687, 0.4227], ["O", 0.49, 0.0657, 0.4969], ["O", 0.997, 0.8643, 0.3264], ["O", 0.1465, 0.9139, 0.8425], ["O", 0.9471, 0.9054, 0.8921], ["O", 0.6724, 0.3485, 0.9078], ["O", 0.1083, 0.5639, 0.5822], ["Ge", 0.0491, 0.9303, 0.7196], ["Ge", 0.8284, 0.7044, 0.5289], ["O", 0.3039, 0.4039, 0.8454], ["O", 0.1564, 0.3832, 0.7656], ["O", 0.6162, 0.1558, 0.7682], ["O", 0.0314, 0.6608, 0.8296], ["Ge", 0.8244, 0.1974, 0.667], ["O", 0.898, 0.0882, 0.6399], ["Ge", 0.246, 0.3979, 0.6549], ["O", 0.7886, 0.4159, 0.82], ["O", 0.2891, 0.4414, 0.3192], ["O", 0.7652, 0.1688, 0.3661], ["O", 0.1237, 0.1454, 0.9071], ["O", 0.6039, 0.4331, 0.6327], ["O", 0.916, 0.6596, 0.4887], ["O", 0.0326, 0.8034, 0.7574], ["Si", 0.3549, 0.7539, 0.7845], ["Ge", 0.9952, 0.1963, 0.5944], ["O", 0.133, 0.7238, 0.3278], ["O", 0.674, 0.4094, 0.354], ["Si", 0.8773, 0.9716, 0.7849], ["O", 0.3969, 0.55, 0.6572], ["O", 0.9648, 0.2319, 0.4465], ["O", 0.2615, 0.8221, 0.784], ["O", 0.1335, 0.1209, 0.3676], ["O", 0.9918, 0.6065, 0.2116], ["O", 0.9128, 0.9573, 0.73], ["O", 0.6422, 0.0857, 0.859], ["O", 0.3691, 0.3142, 0.7668], ["Ge", 0.3865, 0.3276, 0.4449], ["O", 0.3393, 0.6716, 0.7363], ["Si", 0.6331, 0.4984, 0.3876], ["Si", 0.1372, 0.8625, 0.3146], ["O", 0.8893, 0.3241, 0.229], ["O", 0.8666, 0.6392, 0.6647], ["Ge", 0.4271, 0.7017, 0.684], ["Ge", 0.8665, 0.2057, 0.5009], ["Ge", 0.7372, 0.4767, 0.6723], ["Ge", 0.6634, 0.0681, 0.3192], ["Si", 0.5711, 0.1398, 0.5452], ["Ge", 0.9813, 0.4886, 0.252], ["O", 0.5016, 0.5949, 0.4784], ["O", 0.9215, 0.2507, 0.7175], ["Ge", 0.5677, 0.2936, 0.312], ["Si", 0.3824, 0.5061, 0.3654], ["O", 0.3752, 0.7974, 0.6503], ["O", 0.639, 0.813, 0.417], ["O", 0.9499, 0.1411, 0.5373], ["O", 0.6082, 0.3713, 0.2569], ["Si", 0.905, 0.7783, 0.6343], ["Si", 0.3694, 0.315, 0.8243], ["O", 0.9161, 0.2991, 0.6117], ["Ge", 0.9194, 0.6917, 0.4283], ["O", 0.2686, 0.274, 0.6808], ["Ge", 0.5464, 0.9724, 0.4673], ["O", 0.6785, 0.435, 0.7303], ["O", 0.2468, 0.5495, 0.4922], ["Si", 0.3618, 0.5073, 0.5076], ["O", 0.6703, 0.5623, 0.5421], ["Si", 0.142, 0.4243, 0.3115], ["O", 0.5667, 0.8943, 0.3297], ["O", 0.1322, 0.4438, 0.679], ["O", 0.5635, 0.1389, 0.3062], ["O", 0.4483, 0.1957, 0.7035], ["Ge", 0.9466, 0.434, 0.5703], ["O", 0.5609, 0.4126, 0.435], ["Ge", 0.919, 0.201, 0.2561], ["Ge", 0.7985, 0.7846, 0.8674], ["O", 0.3143, 0.3969, 0.4075], ["O", 0.0006, 0.491, 0.752], ["O", 0.204, 0.0657, 0.7343], ["Ge", 0.2566, 0.6206, 0.5491], ["O", 0.3685, 0.5556, 0.5627], ["O", 0.4585, 0.9109, 0.4152], ["O", 0.0234, 0.2665, 0.3056], ["O", 0.0189, 0.0662, 0.8116], ["O", 0.781, 0.8102, 0.4999], ["O", 0.732, 0.3001, 0.6752], ["H", 0.9845, 0.145, 0.1875], ["H", 0.0452, 0.6974, 0.2244], ["H", 0.5848, 0.304, 0.2327], ["H", 0.1346, 0.9419, 0.2437], ["H", 0.5788, 0.7364, 0.8775], ["H", 0.0344, 0.0946, 0.9205], ["H", 0.6619, 0.2643, 0.8958], ["H", 0.651, 0.0214, 0.8787]]}, "structure_after_r2scan": {"lattice_angstrom": [[11.424, 0.0, 0.0], [-5.712, 9.894, 0.0], [0.0, 0.0, 28.439]], "sites_fractional": [["W", 0.1085, 0.6415, 0.0536], ["Se", 0.7769, 0.308, 0.9955], ["Se", 0.7753, 0.3091, 0.1127], ["W", 0.2754, 0.9748, 0.0537], ["Se", 0.9418, 0.6415, 0.9944], ["Se", 0.9412, 0.6418, 0.1116], ["W", 0.1107, 0.1417, 0.0534], ["Se", 0.7751, 0.8072, 0.9948], ["Se", 0.7757, 0.808, 0.1125], ["W", 0.275, 0.4746, 0.0539], ["Se", 0.9412, 0.1415, 0.9958], ["Se", 0.941, 0.1402, 0.1107], ["W", 0.4416, 0.8085, 0.0537], ["Se", 0.1089, 0.475, 0.9949], ["Se", 0.1092, 0.4761, 0.1129], ["W", 0.4421, 0.309, 0.0537], ["Se", 0.1097, 0.9749, 0.9947], ["Se", 0.1089, 0.9747, 0.1124], ["W", 0.6088, 0.6418, 0.0539], ["Se", 0.2762, 0.3091, 0.9948], ["Se", 0.2755, 0.3083, 0.1126], ["W", 0.7729, 0.9722, 0.0534], ["Se", 0.4418, 0.6414, 0.9951], ["Se", 0.4418, 0.6419, 0.1125], ["W", 0.6094, 0.1416, 0.0538], ["Se", 0.2751, 0.8084, 0.9948], ["Se", 0.2747, 0.8079, 0.1125], ["W", 0.7747, 0.4747, 0.0533], ["Se", 0.4425, 0.1421, 0.995], ["Se", 0.4424, 0.142, 0.1124], ["W", 0.9423, 0.8088, 0.0533], ["Se", 0.6081, 0.4758, 0.995], ["Se", 0.609, 0.4751, 0.1125], ["W", 0.9428, 0.3102, 0.0541], ["Se", 0.6079, 0.9747, 0.9946], ["Se", 0.6081, 0.9744, 0.1125], ["Ge", 0.2045, 0.4643, 0.8208], ["O", 0.044, 0.4243, 0.8433], ["O", 0.3014, 0.6414, 0.8231], ["Ge", 0.8743, 0.1321, 0.4059], ["O", 0.9483, 0.5236, 0.3104], ["O", 0.5741, 0.2847, 0.5454], ["Ge", 0.6082, 0.2613, 0.7271], ["O", 0.792, 0.8162, 0.6342], ["O", 0.5706, 0.8664, 0.5019], ["O", 0.3574, 0.366, 0.5], ["Ge", 0.0256, 0.971, 0.3768], ["Ge", 0.4724, 0.8872, 0.5967], ["Si", 0.056, 0.4008, 0.7291], ["Ge", 0.6369, 0.0391, 0.8008], ["O", 0.6526, 0.8032, 0.8896], ["Si", 0.3222, 0.2203, 0.7211], ["O", 0.5641, 0.5511, 0.3569], ["O", 0.8356, 0.4773, 0.5867], ["O", 0.6822, 0.0457, 0.6715], ["O", 0.1688, 0.3201, 0.6015], ["O", 0.7853, 0.8203, 0.8046], ["Ge", 0.714, 0.9105, 0.6498], ["O", 0.046, 0.893, 0.6606], ["Ge", 0.1001, 0.0448, 0.8571], ["O", 0.7489, 0.0882, 0.4547], ["Ge", 0.9624, 0.498, 0.8122], ["O", 0.3753, 0.1842, 0.4283], ["O", 0.0345, 0.1724, 0.2177], ["Si", 0.0606, 0.59, 0.3525], ["O", 0.6217, 0.8797, 0.5961], ["O", 0.8926, 0.0044, 0.3797], ["O", 0.7834, 0.0479, 0.7811], ["O", 0.0075, 0.6071, 0.4035], ["O", 0.7891, 0.0875, 0.2689], ["Ge", 0.3219, 0.1471, 0.3694], ["Si", 0.1172, 0.8096, 0.8044], ["O", 0.6061, 0.7964, 0.6938], ["O", 0.7377, 0.1774, 0.5377], ["O", 0.4106, 0.6597, 0.3732], ["O", 0.5102, 0.0545, 0.5876], ["O", 0.7941, 0.6557, 0.4003], ["O", 0.9621, 0.3887, 0.5136], ["Ge", 0.5379, 0.8231, 0.3808], ["O", 0.2012, 0.893, 0.2618], ["O", 0.7538, 0.6207, 0.8742], ["Ge", 0.6411, 0.7762, 0.4765], ["O", 0.3493, 0.7996, 0.5527], ["O", 0.2775, 0.1659, 0.8404], ["O", 0.2954, 0.9912, 0.3505], ["O", 0.5076, 0.8751, 0.7922], ["O", 0.9431, 0.7696, 0.579], ["O", 0.5275, 0.3879, 0.8335], ["O", 0.1673, 0.5226, 0.2662], ["Ge", 0.6671, 0.4355, 0.5744], ["O", 0.4305, 0.2669, 0.3293], ["Ge", 0.6865, 0.4533, 0.8581], ["O", 0.1292, 0.4962, 0.3583], ["O", 0.0361, 0.8803, 0.4252], ["O", 0.5067, 0.0764, 0.4932], ["O", 0.0329, 0.8782, 0.3286], ["O", 0.1387, 0.9155, 0.844], ["O", 0.936, 0.9114, 0.8891], ["O", 0.6742, 0.3566, 0.9073], ["O", 0.1194, 0.5693, 0.5824], ["Ge", 0.0476, 0.9339, 0.7203], ["Ge", 0.8415, 0.7103, 0.5294], ["O", 0.3108, 0.4138, 0.844], ["O", 0.1595, 0.3894, 0.7646], ["O", 0.617, 0.16, 0.7687], ["O", 0.0321, 0.6632, 0.8296], ["Ge", 0.8251, 0.2031, 0.6674], ["O", 0.9011, 0.0897, 0.6403], ["Ge", 0.2482, 0.4053, 0.6555], ["O", 0.7883, 0.4205, 0.8186], ["O", 0.3137, 0.4509, 0.3187], ["O", 0.7963, 0.181, 0.3645], ["O", 0.1157, 0.1561, 0.9031], ["O", 0.6113, 0.4358, 0.6314], ["O", 0.9286, 0.6648, 0.4893], ["O", 0.03, 0.8076, 0.7583], ["Si", 0.3523, 0.7604, 0.784], ["Ge", 0.9993, 0.1988, 0.5954], ["O", 0.1702, 0.7397, 0.3334], ["O", 0.697, 0.4148, 0.3564], ["Si", 0.8704, 0.9711, 0.7824], ["O", 0.3985, 0.5577, 0.6578], ["O", 0.9875, 0.2401, 0.4475], ["O", 0.2598, 0.8294, 0.7846], ["O", 0.1627, 0.1345, 0.371], ["O", 0.0245, 0.6348, 0.2154], ["O", 0.907, 0.9562, 0.7273], ["O", 0.645, 0.0898, 0.8592], ["O", 0.3669, 0.3206, 0.765], ["Ge", 0.4185, 0.3482, 0.4455], ["O", 0.3389, 0.6834, 0.7344], ["Si", 0.6622, 0.5135, 0.3869], ["Si", 0.1745, 0.8771, 0.3184], ["O", 0.9097, 0.3475, 0.2327], ["O", 0.8698, 0.6402, 0.6642], ["Ge", 0.4331, 0.712, 0.684], ["Ge", 0.8827, 0.2128, 0.5002], ["Ge", 0.7389, 0.4794, 0.6735], ["Ge", 0.6944, 0.0821, 0.3172], ["Si", 0.5844, 0.148, 0.5423], ["Ge", 0.01, 0.5124, 0.254], ["O", 0.5164, 0.609, 0.479], ["O", 0.925, 0.2541, 0.717], ["Ge", 0.5947, 0.3045, 0.3123], ["Si", 0.4099, 0.5184, 0.3639], ["O", 0.3848, 0.8068, 0.648], ["O", 0.6628, 0.8223, 0.417], ["O", 0.9576, 0.1432, 0.538], ["O", 0.6415, 0.3898, 0.2592], ["Si", 0.9104, 0.7808, 0.6346], ["Si", 0.3667, 0.3162, 0.8229], ["O", 0.9192, 0.3018, 0.6119], ["Ge", 0.9455, 0.7031, 0.4292], ["O", 0.2719, 0.279, 0.6786], ["Ge", 0.5674, 0.9857, 0.4646], ["O", 0.6756, 0.44, 0.7307], ["O", 0.259, 0.5536, 0.4925], ["Si", 0.3777, 0.517, 0.5081], ["O", 0.6819, 0.5696, 0.5418], ["Si", 0.167, 0.4364, 0.3118], ["O", 0.6025, 0.9082, 0.3285], ["O", 0.1322, 0.4495, 0.6785], ["O", 0.5884, 0.1484, 0.3082], ["O", 0.4489, 0.1998, 0.7037], ["Ge", 0.9573, 0.4388, 0.5705], ["O", 0.5934, 0.4392, 0.4366], ["Ge", 0.9472, 0.2239, 0.2538], ["Ge", 0.7876, 0.7877, 0.8654], ["O", 0.3439, 0.4126, 0.4071], ["O", 0.9995, 0.4942, 0.7513], ["O", 0.2031, 0.0705, 0.7328], ["Ge", 0.2671, 0.6251, 0.5492], ["O", 0.3811, 0.563, 0.5633], ["O", 0.4835, 0.9218, 0.412], ["O", 0.0481, 0.2801, 0.3048], ["O", 0.0143, 0.0645, 0.8075], ["O", 0.7976, 0.819, 0.5006], ["O", 0.7347, 0.3059, 0.6767], ["H", 0.9992, 0.1525, 0.1857], ["H", 0.0896, 0.7245, 0.2272], ["H", 0.6245, 0.3309, 0.2326], ["H", 0.1893, 0.9601, 0.2454], ["H", 0.5655, 0.7262, 0.8822], ["H", 0.0295, 0.1129, 0.9191], ["H", 0.6673, 0.2725, 0.8966], ["H", 0.6419, 0.0211, 0.8801]]}, "definitions": "The barrier for holes is the channel's valence edge less the insulator's, and that for electrons is the insulator's conduction edge less the channel's. By our own rule, the glass's valence edge passes over one filled level for every 20 anions, which in oxides usually puts it 0.2 to 0.7 eV under the highest, and with nitrogen can put it further. Its conduction edge passes over up to as many empty levels that are spread over fewer than ten atoms.", "run_times": ["r²SCAN and HSE06 on the channel in our DFT code, 2 runs (3 to 12 atoms): 24 to 45 s each on 16 vCPUs (AMD EPYC, Intel Xeon).", "melt, quench and vibrations of the glass with PET-MAD, 6 runs (111 atoms): 1,515 to 1,641 s each on 4 vCPUs (AMD EPYC).", "r²SCAN relaxation of the glass in our DFT code, 6 runs (111 atoms): 100 to 684 s each on 16 vCPUs (AMD EPYC).", "levels of the glass in our DFT code, once with HSE06 and twice with dielectric-dependent PBE0, 6 runs (111 atoms): 326 to 715 s each on 16 vCPUs (AMD EPYC, Intel Xeon).", "melt and quench of the film with PET-MAD, 16 runs (150 atoms): 1,009 to 2,237 s each on 4 vCPUs (AMD EPYC, Intel Xeon).", "relaxation of the sheet on the film with PET-MAD and D3, 16 runs (186 atoms): 239 to 808 s each on 4 vCPUs (AMD EPYC, Intel Xeon).", "r²SCAN+rVV10 relaxation of the stack in our DFT code, 16 runs (186 atoms): 89 to 171 s each on 16 vCPUs (AMD EPYC, Intel Xeon)."]}